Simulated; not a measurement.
{"material": "amorphous SiO₂/largely crystalline HfO₂ with an oxide layer of 50% Ho and 50% Lu", "family": "dipole layers between amorphous silica and largely crystalline hafnia", "design": {"dopant": "Lu", "codopant": "Ho", "share": 50}, "added_cations_1e14_per_cm2": {"Ho": 3.63, "Lu": 3.63}, "method": "Learned potentials made this structure. NEP89 quenched the two films, and PET-MAD relaxed them, and then, with every mass set to 25 u, melted the middle of the stack at 5000 K, held it at 3200 K for 4.5 ps, cooled it to 1400 K in 9 ps and then to 100 K, and relaxed it. r²SCAN in our DFT code at 500 eV (PAW, Γ point, dipole correction) then relaxed it for up to 12 steps, towards 0.12 eV/Å. Atoms tagged 0 stayed where the potentials put them, and those tagged 2 moved as one body. The undoped stacks' and crystalline oxides' values were calculated beforehand in our DFT code, with the same PAW files. A threshold shift is the vacuum step of a blank, which is the same stack with a layer of HfO₂, less this stack's. The learned potential is poor for open 4f shells, so it melted Y in place of Ho, and only the DFT relaxation tells the two apart. There Ho is trivalent, with its 4f electrons held in the core, so their levels are left out of the gap.", "check_against_measurements": "This method missed its check: for six elements, differences between mean shifts were 0.32 V off, where 0.25 was allowed and predicting no change gives 0.44. That supports a large change's direction, and not its size. The other quantities are unchecked. No measured shift was compared for Ho. No measured shift was compared for Lu.", "limits": "There is no silicon channel, gate metal or fixed charge, and the layer was put at the interface by hand. The potentials have no explicit long-range electrostatics. PET-MAD's energies favour large dipoles more than r²SCAN's do, so it probably exaggerates differences between layers. The slab's free faces can set its gap. The melt's height is fixed by an assumed volume for each oxide, which the added thickness mostly repeats.", "note": "This is one small glass. Its step scatters from glass to glass by 0.6 to 1.2 V, depending on the layer, so only the mean of many is a prediction. A state's shares are as our DFT code divides it among the atoms, and another division would give other shares.", "caution": "Some of these results are doubtful; see the notes after them.", "zero_of_the_shifts": "The blank only adds HfO₂ to HfO₂, which should shift nothing, yet its vacuum step lies 0.26 ± 0.05 V from that of the stack with no layer, for an unknown cause. So the zero of these shifts is unsure by about that much, and those from the blank were mostly more negative than the measured ones. This layer's mean shift is negative from the blank and positive from the stack with no layer, so the calculation doesn't show which way it moves a threshold.", "threshold_shift_of_all_cells_V": {"mean": -0.219, "standard_error": 0.072, "cells": 128, "mean_from_the_stack_with_no_layer": 0.046}, "r2SCAN": {"vacuum_step_hafnia_less_silica_eV": -1.605, "slab_gap_eV": 3.336, "highest_filled_state_shares": {"O": 0.89, "Si": 0.03, "Hf": 0.0, "Ho": 0.0, "Lu": 0.08}, "lowest_empty_state_shares": {"O": 0.45, "Si": 0.0, "Hf": 0.54, "Ho": 0.0, "Lu": 0.0}, "threshold_shift_V": -0.017, "largest_force_left_eV_per_angstrom": 0.156, "dopants": {"Ho": {"effective_coordination_number": 5.12, "oxygen_bond_angstrom": 2.231, "share_of_its_oxygens_on_Si": 0.39, "share_of_its_oxygens_on_Hf": 0.61}, "Lu": {"effective_coordination_number": 4.88, "oxygen_bond_angstrom": 2.165, "share_of_its_oxygens_on_Si": 0.42, "share_of_its_oxygens_on_Hf": 0.53}}, "Si_O_Si_bridges": 41, "oxygens_on_one_Si": 14, "O_O_bonds": 0}, "structure_from_the_learned_potentials": {"cell_angstrom": [10.5, 10.5, 29.0], "elements": "O Si O Si O O O Si Si Si Si O O O O O O O Si O O O O O O O O Si Si O O O Si Si Si Si O O O O O Si O Si Si O O Si O O O Si Si Si O O Si O O O O O O O O O O Si Si O O Si O O O O Hf O Hf O Hf O O O O O O O Hf O O O O Hf O Hf Hf Hf Hf Hf O O O O O O O O Hf Hf O O O O O O O O Hf Hf O O Hf O Hf O O Hf O Hf O Hf O O Hf O Hf O Hf Hf O Hf O O Ho O O O Ho Lu O O O O O O Ho O Ho Lu O Lu Lu O", "tags": "11100011011101111000110011011101001011001111000111100000000100000100000112211211111112122112122122112222121111211122211212222222211211212212112211111111111111111111", "positions_angstrom": [[7.479, 7.752, 13.621], [2.115, 3.31, 10.947], [6.922, 2.302, 10.099], [8.991, 2.382, 6.32], [5.299, 9.043, 7.219], [9.316, 6.219, 5.234], [3.242, 2.22, 10.418], [3.172, 0.806, 17.397], [4.609, 7.704, 7.802], [9.52, 5.809, 11.577], [6.92, 2.502, 11.728], [2.199, 10.439, 10.555], [9.418, 9.768, 7.581], [8.369, 2.717, 12.343], [7.038, 5.326, 9.618], [3.025, 6.942, 11.398], [4.232, 5.278, 9.541], [3.86, 3.095, 8.107], [1.38, 1.75, 6.679], [6.755, 5.609, 5.226], [2.736, 4.11, 12.259], [4.586, 7.805, 9.406], [10.026, 8.776, 5.233], [5.055, 3.831, 5.968], [6.032, 3.901, 11.789], [7.982, 5.594, 12.022], [8.08, 2.36, 7.674], [4.233, 6.619, 10.44], [8.879, 8.327, 13.051], [8.416, 9.37, 11.864], [10.437, 7.407, 7.432], [2.407, 10.084, 16.647], [5.292, 5.45, 5.9], [2.692, 6.386, 6.251], [2.749, 1.004, 9.437], [8.342, 5.941, 8.86], [5.544, 6.438, 11.462], [9.571, 5.744, 9.932], [0.071, 2.704, 6.592], [8.96, 0.892, 5.616], [9.634, 8.768, 14.436], [1.629, 10.478, 12.066], [0.775, 2.523, 11.173], [9.456, 10.059, 10.806], [9.948, 10.167, 6.083], [8.339, 5.241, 7.419], [8.464, 3.611, 5.401], [7.656, 1.421, 8.978], [8.826, 0.658, 9.818], [10.496, 0.203, 11.863], [6.176, 1.349, 12.569], [4.161, 2.634, 6.585], [5.199, 0.071, 7.734], [8.218, 5.172, 5.8], [0.951, 0.298, 6.081], [2.693, 2.35, 5.914], [10.4, 7.28, 5.801], [2.547, 5.174, 7.344], [3.906, 0.121, 8.712], [10.151, 8.9, 9.867], [8.208, 7.57, 8.701], [5.4, 6.366, 7.267], [3.919, 6.022, 5.217], [6.625, 0.3, 8.442], [1.715, 1.569, 8.242], [1.916, 4.304, 9.671], [4.995, 1.237, 6.608], [9.597, 8.398, 8.431], [3.162, 4.442, 8.672], [3.12, 7.67, 7.145], [1.366, 6.71, 5.399], [6.658, 5.247, 11.185], [3.628, 6.196, 18.265], [1.795, 9.732, 23.779], [1.796, 6.234, 23.783], [9.271, 5.892, 15.795], [1.671, 6.568, 18.422], [1.794, 2.732, 23.779], [6.313, 9.732, 17.875], [4.902, 9.512, 13.815], [1.136, 9.677, 18.625], [5.808, 4.281, 17.728], [0.279, 2.725, 20.051], [2.496, 8.289, 19.317], [1.786, 6.188, 16.431], [4.2, 4.485, 21.77], [5.63, 6.255, 20.128], [9.45, 4.49, 21.768], [2.946, 7.983, 23.355], [7.701, 0.694, 18.479], [2.408, 0.833, 18.871], [9.454, 7.982, 21.77], [0.012, 0.647, 17.688], [2.942, 0.983, 23.352], [6.721, 0.985, 21.966], [9.851, 4.567, 19.695], [0.36, 9.732, 22.25], [5.611, 6.234, 22.254], [4.471, 7.84, 19.504], [6.584, 4.593, 19.46], [9.447, 0.989, 21.767], [1.475, 4.485, 21.965], [9.486, 9.736, 23.718], [9.484, 2.737, 23.719], [8.282, 5.793, 19.313], [9.488, 6.234, 23.725], [10.433, 9.638, 20.133], [0.31, 6.339, 20.098], [7.844, 1.59, 20.134], [4.039, 6.092, 16.172], [6.725, 4.486, 21.964], [10.021, 3.081, 16.923], [3.358, 6.59, 14.33], [1.758, 9.135, 12.96], [4.196, 0.984, 21.769], [7.047, 6.234, 23.782], [4.237, 9.735, 23.727], [0.229, 7.992, 17.942], [0.953, 2.347, 18.179], [8.192, 0.985, 23.351], [6.124, 2.671, 20.19], [4.237, 6.232, 23.723], [8.196, 7.983, 23.354], [1.48, 7.984, 21.964], [2.943, 4.482, 23.354], [7.044, 2.736, 23.781], [6.727, 7.983, 21.965], [5.607, 2.735, 22.253], [7.046, 9.733, 23.78], [5.197, 2.791, 16.514], [5.693, 9.477, 19.932], [5.608, 9.733, 22.254], [1.084, 3.916, 14.531], [8.315, 3.3, 19.311], [0.357, 2.735, 22.25], [10.06, 1.148, 14.711], [8.194, 4.485, 23.353], [1.471, 0.984, 21.963], [5.905, 0.53, 14.334], [0.359, 6.235, 22.254], [7.789, 8.377, 17.959], [0.288, 4.8, 16.105], [4.202, 7.99, 21.772], [4.234, 2.734, 23.722], [0.982, 10.038, 14.794], [4.869, 8.418, 17.647], [9.912, 7.266, 12.278], [5.798, 6.783, 15.559], [7.932, 7.577, 15.813], [2.951, 2.958, 14.065], [4.131, 4.21, 15.53], [2.65, 2.309, 16.91], [0.876, 4.609, 18.269], [1.963, 1.156, 13.214], [4.797, 0.91, 17.507], [0.095, 4.886, 12.291], [8.736, 1.312, 16.356], [6.852, 2.256, 15.683], [5.233, 7.516, 13.515], [1.834, 6.167, 12.864], [7.032, 10.065, 15.901], [10.295, 2.594, 12.977], [9.14, 7.862, 19.537], [4.389, 1.637, 14.932]]}, "structure_after_r2SCAN": {"cell_angstrom": [10.5, 10.5, 29.0], "elements": "O Si O Si O O O Si Si Si Si O O O O O O O Si O O O O O O O O Si Si O O O Si Si Si Si O O O O O Si O Si Si O O Si O O O Si Si Si O O Si O O O O O O O O O O Si Si O O Si O O O O Hf O Hf O Hf O O O O O O O Hf O O O O Hf O Hf Hf Hf Hf Hf O O O O O O O O Hf Hf O O O O O O O O Hf Hf O O Hf O Hf O O Hf O Hf O Hf O O Hf O Hf O Hf Hf O Hf O O Ho O O O Ho Lu O O O O O O Ho O Ho Lu O Lu Lu O", "tags": "11100011011101111000110011011101001011001111000111100000000100000100000112211211111112122112122122112222121111211122211212222222211211212212112211111111111111111111", "positions_angstrom": [[7.208, 7.665, 13.443], [2.111, 3.325, 10.975], [6.789, 2.32, 10.024], [8.991, 2.382, 6.32], [5.299, 9.043, 7.219], [9.316, 6.219, 5.234], [3.182, 2.17, 10.425], [2.745, 0.527, 17.284], [4.609, 7.704, 7.802], [9.573, 5.829, 11.512], [6.684, 2.415, 11.655], [2.114, 10.395, 10.538], [9.418, 9.768, 7.581], [8.123, 2.472, 12.318], [7.076, 5.266, 9.613], [3.311, 7.022, 11.564], [4.215, 5.288, 9.557], [3.86, 3.095, 8.107], [1.38, 1.75, 6.679], [6.755, 5.609, 5.226], [2.831, 4.053, 12.235], [4.622, 7.807, 9.405], [10.026, 8.776, 5.233], [5.055, 3.831, 5.968], [5.958, 3.891, 11.773], [8.111, 5.327, 12.006], [8.08, 2.36, 7.674], [4.367, 6.612, 10.449], [8.584, 8.305, 12.924], [8.196, 9.442, 11.796], [10.437, 7.407, 7.432], [1.994, 9.828, 16.49], [5.292, 5.45, 5.9], [2.692, 6.386, 6.251], [2.723, 0.974, 9.435], [8.342, 5.941, 8.86], [5.71, 6.43, 11.405], [9.609, 5.745, 9.874], [0.071, 2.704, 6.592], [8.96, 0.892, 5.616], [9.357, 8.609, 14.34], [1.48, 10.354, 12.019], [0.757, 2.589, 11.315], [9.298, 10.052, 10.756], [9.948, 10.167, 6.083], [8.339, 5.241, 7.419], [8.464, 3.611, 5.401], [7.607, 1.456, 8.954], [8.786, 0.715, 9.792], [10.359, 0.16, 11.816], [5.815, 1.274, 12.38], [4.161, 2.634, 6.585], [5.199, 0.071, 7.734], [8.218, 5.172, 5.8], [0.951, 0.298, 6.081], [2.693, 2.35, 5.914], [10.4, 7.28, 5.801], [2.547, 5.174, 7.344], [3.906, 0.121, 8.712], [10.094, 8.918, 9.877], [8.208, 7.57, 8.701], [5.4, 6.366, 7.267], [3.919, 6.022, 5.217], [6.625, 0.3, 8.442], [1.715, 1.569, 8.242], [1.913, 4.27, 9.66], [4.995, 1.237, 6.608], [9.597, 8.398, 8.431], [3.162, 4.442, 8.672], [3.12, 7.67, 7.145], [1.366, 6.71, 5.399], [6.736, 5.16, 11.187], [3.111, 5.913, 18.101], [1.154, 9.415, 23.513], [1.155, 5.918, 23.517], [8.81, 5.564, 15.602], [1.159, 6.276, 18.144], [1.152, 2.415, 23.514], [5.822, 9.398, 17.55], [4.594, 9.385, 13.594], [0.601, 9.392, 18.404], [5.306, 4.109, 17.544], [-0.224, 2.423, 19.817], [1.979, 8.025, 19.052], [1.239, 5.922, 16.191], [3.559, 4.168, 21.504], [5.079, 5.96, 19.896], [8.809, 4.173, 21.502], [2.305, 7.666, 23.089], [7.199, 0.34, 18.233], [1.926, 0.526, 18.724], [8.812, 7.665, 21.504], [-0.4, 0.395, 17.4], [2.301, 0.666, 23.086], [6.08, 0.668, 21.7], [9.311, 4.21, 19.336], [-0.281, 9.416, 21.984], [4.97, 5.917, 21.988], [3.93, 7.536, 19.256], [6.052, 4.293, 19.287], [8.806, 0.672, 21.501], [0.834, 4.168, 21.699], [8.845, 9.42, 23.452], [8.843, 2.42, 23.453], [7.745, 5.452, 19.003], [8.847, 5.917, 23.459], [9.852, 9.332, 19.873], [-0.267, 5.994, 19.816], [7.149, 1.219, 19.903], [3.848, 6.026, 16.097], [6.084, 4.169, 21.698], [9.41, 2.894, 17.002], [3.09, 6.741, 14.405], [1.477, 8.933, 12.823], [3.555, 0.667, 21.503], [6.406, 5.917, 23.516], [3.596, 9.418, 23.461], [-0.302, 7.73, 17.682], [0.539, 2.079, 18.012], [7.551, 0.668, 23.085], [5.454, 2.341, 19.904], [3.596, 5.915, 23.457], [7.555, 7.666, 23.088], [0.839, 7.667, 21.698], [2.302, 4.165, 23.088], [6.403, 2.419, 23.515], [6.086, 7.666, 21.699], [4.966, 2.418, 21.987], [6.405, 9.416, 23.514], [4.687, 2.592, 16.365], [5.138, 9.179, 19.625], [4.967, 9.416, 21.988], [0.567, 3.442, 14.464], [7.732, 2.939, 19.273], [-0.284, 2.418, 21.984], [9.61, 0.909, 14.639], [7.553, 4.168, 23.087], [0.83, 0.667, 21.697], [5.529, 0.437, 14.134], [-0.282, 5.918, 21.988], [7.286, 8.064, 17.696], [-0.18, 4.49, 15.931], [3.561, 7.673, 21.506], [3.593, 2.417, 23.456], [0.603, 9.931, 14.728], [4.41, 7.969, 17.327], [9.643, 7.37, 12.09], [5.613, 6.528, 15.354], [7.672, 7.333, 15.606], [2.581, 2.916, 13.948], [3.714, 4.106, 15.41], [2.303, 2.065, 16.818], [0.514, 4.288, 18.059], [1.701, 0.897, 13.276], [4.365, 0.602, 17.323], [0.335, 5.204, 12.227], [8.242, 1.087, 16.247], [6.387, 2.055, 15.596], [4.986, 7.388, 13.384], [1.682, 6.761, 12.807], [6.604, 9.863, 15.683], [10.022, 2.222, 12.932], [8.621, 7.514, 19.258], [3.999, 1.512, 14.73]]}, "notes_on_the_results": {"known_limit": "Where our DFT code holds a lanthanide's 4f shell in the core, it uses pslibrary's PAW files with an added f projector. That projector was set by agreement with VASP, so a repeat in VASP isn't wholly independent. "}, "run_times": ["melt and quench of 2 cells with the learned potential PET-MAD, 64 runs (164 atoms): 3,390 to 8,119 s each on 4 vCPUs (AMD EPYC).", "r²SCAN relaxation in our DFT code, 128 runs (164 atoms): 139 to 1,400 s each on 16 vCPUs (AMD EPYC, Intel Xeon).", "HSE06 single point in our DFT code, 4 runs (164 atoms): 642 to 1,086 s each on 16 vCPUs (AMD EPYC, Intel Xeon)."]}